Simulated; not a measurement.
{"formula": "CaRu2GeP", "space_group": "I4mm", "property": "optical response and colour of a metal", "method": {"name": "r²SCAN", "program": "dft", "known_error": "In our tests on 21 metals, its reflectance near 633 nm missed the measured one by 4 percentage points in the median, but by 19 to 28 in copper, TiN and AuAl₂, and in an earlier test by 38 in VN."}, "notes": ["The spectrum is that of independent particles, without local fields or spin–orbit coupling. The free electrons' damping isn't calculated, but taken as 0.1 eV. The transitions between bands are smeared by 0.1 eV, and their lifetimes, which would smooth peaks and dips, are left out.", "A reflectance is a flat surface's at normal incidence, and the colour is that of its mirror reflection in daylight. They and ε are means over polarisations. The film is free-standing and has that mean ε, and the sunlight is AM1.5G. The sphere is far smaller than the wavelength, and a value for a range is a mean over photon energy. The dip is the lowest clear local minimum from 390 to 750 nm, and its place is only rough.", "The lowest plasmon is taken as the first energy at which ε₁ rises through zero with an ε₂ under 2, or under 5 if that zero is sharp. The strongest peak of energy loss can lie far higher. Over 8 eV ε₁ often grazes zero, so the plasmon can be many eV wide, and another zero could have counted. Its energy hasn't been tested against measurement."], "values": {"unscreened_plasma_energy_of_free_electrons_eV": 3.92, "least_unscreened_plasma_energy_over_polarisations_eV": 3.74, "polarisation_of_plasmon_and_onset": "along c", "lowest_plasmon_eV": 18.35, "interband_onset_eV": null, "reflectance_percent": {"450 nm": 40, "550 nm": 46, "633 nm": 43, "650 nm": 42}, "permittivity_at_633_nm": {"ε1": 8.4, "ε2": 15}, "dip_in_reflectance": {"wavelength_nm": 740, "reflectance_percent": 39}, "interband_ε2": {"0.5 eV": 23, "0.75 eV": 14, "1 eV": 15, "1.25 eV": 14, "1.5 eV": 12, "2 eV": 16, "3 eV": 10, "5 eV": 8.3}, "colour_CIELAB": {"L*": 73, "a*": -4, "b*": 6, "C*": 7}, "sunlight_absorbed_by_an_opaque_piece_percent": 53, "daylight_through_a_10_nm_film_percent": 29, "width_of_hyperbolic_range_eV": 0.0, "absorption_of_a_small_sphere_in_water_um2_per_um3": {"400 to 700 nm": 15, "700 to 1350 nm": 8.0}, "mean_interband_ε2_from_800_to_2500_nm": 15}, "structure": {"cell": {"a": 4.141, "c": 9.885}, "sites": [["Ca", "2a", 0, 0, 0], ["Ru", "4b", 0, 0.5, 0.2431], ["Ge", "2a", 0, 0, 0.3731], ["P", "2a", 0, 0, 0.6397]], "relaxed_in": "r²SCAN", "starting_structure": "a calculated one from the Open Quantum Materials Database"}, "ground_state": {"method": "r²SCAN", "program": "dft", "energy_above_hull_meV_per_atom": 0, "magnetic_order": "none"}, "notes_on_the_results": {"notes": ["The free electrons' plasma energy is 3.92 eV (3.7 across c and 4.3 along c). The plasmon is given for light polarised along c, where the crystal conducts best. That polarisation's ε₁ first rises through zero at 1.07 eV, but with an ε₂ of 16 that is too damped to count as a plasmon. The lowest zero that is sharp, or has little loss, is the plasmon at 18.35 eV.", "Up to 8 eV, the mean ε₂ of the transitions between bands has local peaks of 17 at 2.1 eV and 12 at 4.1 eV. For light polarised along c, the ε₂ of the transitions between bands is already over 1 at 0.3 eV, the lowest energy that is looked at, so no onset is given. A clear window, in which it stays under 1 just above the plasmon, is looked for only where the plasmon lies under 5 eV.", "At 633 nm, depending on the polarisation, it reflects 47% across c and 37% along c, a contrast of 10 points.", "Between 0.5 and 5 eV, a small sphere of it in water absorbs with its most prominent peak at 1.55 eV, where its cross-section for each volume is 10 μm² per μm³ and ε is −0.08 + 8.9i for the polarisation that absorbs most. By 5 eV that cross-section has risen further, to 54. The sphere's plasmon needs ε₁ near −3.5 and a small ε₂.", "From 6.83 eV to 8 eV, the highest that is looked at, ε₁ is negative for one polarisation and positive for another, and that is the widest of several such stretches. But to count as hyperbolic it has to be larger in size than ε₂ in both, and no such range is 0.05 eV wide. Within that stretch it comes nearest at 7.30 eV, where ε is 0.80 + 5.7i across c and −0.92 + 6.6i along c."]}, "run_times": {"this_property": ["r²SCAN single point with independent-particle optics (5 atoms, 864 k-points, 41 empty bands, k·p interpolation between the k-points): 5.2 min on 4 vCPUs (AMD EPYC)."]}}